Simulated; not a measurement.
{"series": "Capture at the levels of Ge_Ga–v_N in wurtzite GaN", "what_changes": "the charge", "about": "These values are gathered from the members' own records, and the series may have further members that aren't given here. A pair of members is compared in the methods that have both. The methods disagree on it if two put it in opposite orders, each by more than any stated margin, and it's otherwise too close to tell if one is within that margin. Signs are counted likewise. A percentage is null where the mean size is within the margin. Agreement between methods doesn't show that they're right.", "quantities": [{"quantity": "the level above the valence band, in eV", "methods_and_checks": ["DFT, in supercells of 120 to 224 sites, with the screened hybrid HSE06, r²SCAN with 1/ε∞ of exact exchange (DD-r²SCAN), the middle-range hybrid HISS and plain r²SCAN. Each has its own band edges and its own curves, along the line between the two charges' minima. A small v is a vacancy. HSE06's levels passed their lab check, missing 55 measured ones, mostly in Si, Ge and GaN, by 0.13 eV on average (10% of the gap), while HISS's and r²SCAN's failed it. HSE06's differences within a host missed by 0.14 eV, nearly their own mean size, its only three in oxides were about 0.4 eV too shallow, and no gate oxide or silicon nitride was checked."], "members": [{"member": "(+2/+1)", "note": "Its own record has further notes.", "HSE06": 2.24, "DD-r²SCAN": 2.44, "HISS": 2.74, "r²SCAN": 1.59}, {"member": "(+1/0)", "HSE06": 2.47, "DD-r²SCAN": 2.77, "HISS": 2.96, "r²SCAN": 1.92}], "agreement": {"margin": 0.03, "all methods": {"on_each_member's_sign": {"disagree": 0}, "on_each_pair's_order": {"disagree": 0}}, "DD-r²SCAN against HSE06": {"on_each_member's_sign": {"disagree": 0}, "on_each_pair's_order": {"disagree": 0}, "mean_difference": 0.25, "mean_absolute_difference_as_percent_of_the_mean_size": 10.6, "mean_absolute_difference_in_changes_between_members_as_percent_of_their_mean_size": 43.5}, "HISS against HSE06": {"on_each_member's_sign": {"disagree": 0}, "on_each_pair's_order": {"disagree": 0}, "mean_difference": 0.495, "mean_absolute_difference_as_percent_of_the_mean_size": 21.0, "mean_absolute_difference_in_changes_between_members_as_percent_of_their_mean_size": 4.3}, "r²SCAN against HSE06": {"on_each_member's_sign": {"disagree": 0}, "on_each_pair's_order": {"disagree": 0}, "mean_difference": -0.6, "mean_absolute_difference_as_percent_of_the_mean_size": 25.5, "mean_absolute_difference_in_changes_between_members_as_percent_of_their_mean_size": 43.5}}}, {"quantity": "the mean of the two charges' relaxation energies, in eV", "methods_and_checks": ["DFT, in supercells of 120 to 224 sites, with the screened hybrid HSE06, r²SCAN with 1/ε∞ of exact exchange (DD-r²SCAN), the middle-range hybrid HISS and plain r²SCAN. Each has its own band edges and its own curves, along the line between the two charges' minima. A small v is a vacancy. These missed their lab check: 20 in HSE06, mostly in GaN, were too large by 0.17 eV on average (53% of their mean), as an offset and not a factor, though changes within a host were good to 28%."], "members": [{"member": "(+2/+1)", "note": "Its own record has further notes.", "HSE06": 0.76, "DD-r²SCAN": 0.8, "HISS": 0.85, "r²SCAN": 0.71}, {"member": "(+1/0)", "HSE06": 0.59, "DD-r²SCAN": 0.61, "HISS": 0.65, "r²SCAN": 0.56}], "agreement": {"margin": 0.03, "all methods": {"on_each_member's_sign": {"disagree": 0}, "on_each_pair's_order": {"disagree": 0}}, "DD-r²SCAN against HSE06": {"on_each_member's_sign": {"disagree": 0}, "on_each_pair's_order": {"disagree": 0}, "mean_difference": 0.03, "mean_absolute_difference_as_percent_of_the_mean_size": 4.4, "mean_absolute_difference_in_changes_between_members_as_percent_of_their_mean_size": 11.8}, "HISS against HSE06": {"on_each_member's_sign": {"disagree": 0}, "on_each_pair's_order": {"disagree": 0}, "mean_difference": 0.075, "mean_absolute_difference_as_percent_of_the_mean_size": 11.1, "mean_absolute_difference_in_changes_between_members_as_percent_of_their_mean_size": 17.6}, "r²SCAN against HSE06": {"on_each_member's_sign": {"disagree": 0}, "on_each_pair's_order": {"disagree": 0}, "mean_difference": -0.04, "mean_absolute_difference_as_percent_of_the_mean_size": 5.9, "mean_absolute_difference_in_changes_between_members_as_percent_of_their_mean_size": 11.8}}}, {"quantity": "the classical barrier to capturing an electron, in eV, where the level is in the gap and the curves give one under 2.5", "methods_and_checks": ["DFT, in supercells of 120 to 224 sites, with the screened hybrid HSE06, r²SCAN with 1/ε∞ of exact exchange (DD-r²SCAN), the middle-range hybrid HISS and plain r²SCAN. Each has its own band edges and its own curves, along the line between the two charges' minima. A small v is a vacancy. These missed their lab check: half of 16 in HSE06 were 0.12 to 2.3 eV where the measured activation energy is under 0.09, so a high one doesn't show that the real capture is slow."], "members": [{"member": "(+2/+1)", "note": "Its own record has further notes. HSE06's, DD-r²SCAN's, HISS's and r²SCAN's rest on an extended curve.", "HSE06": 0.01, "DD-r²SCAN": 0.06, "HISS": 0.06, "r²SCAN": 0.0}, {"member": "(+1/0)", "HSE06": 0.01, "DD-r²SCAN": 0.04, "HISS": 0.08, "r²SCAN": 0.01}], "agreement": {"margin": 0.03, "all methods": {"on_each_member's_sign": {"agree": 0, "disagree": 0}, "on_each_pair's_order": {"agree": 0, "disagree": 0}}, "DD-r²SCAN against HSE06": {"on_each_member's_sign": {"agree": 0, "disagree": 0}, "on_each_pair's_order": {"agree": 0, "disagree": 0}, "mean_difference": 0.04, "mean_absolute_difference_as_percent_of_the_mean_size": null, "mean_absolute_difference_in_changes_between_members_as_percent_of_their_mean_size": null}, "HISS against HSE06": {"on_each_member's_sign": {"agree": 0, "disagree": 0}, "on_each_pair's_order": {"agree": 0, "disagree": 0}, "mean_difference": 0.06, "mean_absolute_difference_as_percent_of_the_mean_size": null, "mean_absolute_difference_in_changes_between_members_as_percent_of_their_mean_size": null}, "r²SCAN against HSE06": {"on_each_member's_sign": {"agree": 0, "disagree": 0}, "on_each_pair's_order": {"agree": 0, "disagree": 0}, "mean_difference": -0.005, "mean_absolute_difference_as_percent_of_the_mean_size": null, "mean_absolute_difference_in_changes_between_members_as_percent_of_their_mean_size": null}}}, {"quantity": "the classical barrier to capturing a hole, in eV, where the level is in the gap and the curves give one under 2.5", "methods_and_checks": ["DFT, in supercells of 120 to 224 sites, with the screened hybrid HSE06, r²SCAN with 1/ε∞ of exact exchange (DD-r²SCAN), the middle-range hybrid HISS and plain r²SCAN. Each has its own band edges and its own curves, along the line between the two charges' minima. A small v is a vacancy. These missed their lab check: half of 16 in HSE06 were 0.12 to 2.3 eV where the measured activation energy is under 0.09, so a high one doesn't show that the real capture is slow."], "members": [{"member": "(+2/+1)", "note": "Its own record has further notes."}, {"member": "(+1/0)"}]}]}